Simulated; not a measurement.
{"formula": "FeIrP", "space_group": "F-43m", "property": "magnetocrystalline anisotropy and orbital moments", "method": {"name": "r²SCAN with spin–orbit coupling, in the projected form, by second variation, summed by tetrahedra", "program": "dft", "known_error": "On 20 ferromagnetic metals in our tests, given their measured structures and orders, it had the measured easy direction for 16 and the anisotropy constant within a factor of two for 10, but another order can reverse its sign. r²SCAN has no unique form for spins that can tilt. On 60 random magnets with small cells, in the DFT code but with smearing, older PAW data and coarser k-meshes, the spin–orbit part in its multicollinear form, which we trust less, differed from the projected form's by a median of 21%, and had the other sign for 6. In the projected form, second variation came within 10% of self-consistent runs for 56 of the 58 of those that had both."}, "notes": ["In the calculated order, spins are opposed in half of the Fe–Fe pairs at 3.84 Å and in all at 5.43 Å. The real crystal's pattern can be another.", "With so heavy an element, second variation can be a third off a self-consistent result.", "The anisotropy is for 0 K, and includes the dipolar energy. We haven't tested the orbital moments against measurements.", "The remaining notes are on the crystal's structure and ground state.", "r²SCAN puts the magnetic metals Cr, Fe and Co too low in energy beside many of their compounds, so one that has been made can seem unstable, most of all where that element is among its competing phases.", "r²SCAN can give a metal moments that are too large, or that the real one lacks, and can choose the wrong order."], "caution": "The crystal's structure or ground state is in some doubt; see the notes after the results.", "values": {"anisotropy_constant_MJ_per_m3": -1.61, "anisotropy_energy_meV_per_magnetic_atom": -0.4, "easy_plane_at_right_angles_to": "[1 −1 1]", "direction_is_clear_of_the_k_point_error": true, "orbital_moments_μB": {"spins along [1 −1 1]": {"Fe": 0.055}, "spins along [110]": {"Fe": 0.031}}}, "structure": {"cell": {"a": 5.431}, "sites": [["Fe", "4a", 0, 0, 0], ["Ir", "4b", 0.5, 0.5, 0.5], ["P", "4c", 0.25, 0.25, 0.25]], "relaxed_in": "r²SCAN", "starting_structure": "a calculated one from the Alexandria database"}, "ground_state": {"method": "r²SCAN", "program": "dft", "energy_above_hull_meV_per_atom": 204, "magnetic_order": "antiferromagnetic"}, "notes_on_the_results": {"notes": ["Spin–orbit coupling is added to the collinear state by second variation. In r²SCAN the spin moments within atomic spheres are Fe ±2.03 μB.", "The spins lie in the plane at right angles to [1 −1 1]. Along [1 −1 1] they cost 0.40 meV per magnetic atom more, so K = −1.61 MJ/m³, to within about 0.22 from the k-points and how they are summed. The order has less symmetry than the crystal, and this is for the domain whose spins are reversed by the shortest step along [101] and kept by that along [011].", "In meV per magnetic atom, the energy along [110] less that along [1 −1 1] is made of −0.387 from spin–orbit coupling in second variation with smearing, +0.010 from removing the smearing and −0.026 from the dipolar fields between the atoms (without a sample's shape). Half the change in each element's spin–orbit energy is Fe +0.092, Ir −0.775, P +0.007. That splits what two elements cause together equally between them, and would add up to the first part if second order were exact. Here the shares add up to −0.676, which is far from it, so they are at best a rough guide to which element causes the anisotropy.", "Orbital moments are means over a site's atoms, projected on orthogonalised (Löwdin) atomic orbitals, in second variation, and positive where parallel to the atom's spin.", "The dipolar part is summed over the spin density of the run without spin–orbit coupling. It leaves out each atom's field on itself, taking an atom to be all the points that lie nearest to it. With touching spheres as the atoms, it would be −0.027 meV per magnetic atom, in place of −0.026.", "In its projected form, r²SCAN sees the spin density only along the direction that is being tested, so a tilt of the spins away from that direction has no exchange field.", "By the DFT code's own check, second variation's spin–orbit part may be off even in sign, through terms of higher order in the coupling or too coarse a k-mesh.", "The finest k-mesh has 13,500 points. The directions' energies are summed on it by tetrahedra, which have no smearing but converge more slowly with the k-mesh. The density, the spin and orbital moments and the elements' shares have a Gaussian smearing of 0.1 eV. The PAW data and the cutoff, of 627 eV, are the defaults of the DFT code.", "The remaining notes are on the crystal's structure and ground state.", "Another structure of this formula, one built by analogy with a form of FeCoP, in space group Pnma, lies 67 meV per atom below the crystal.", "In its magnetic order, a distortion strains the crystal by up to 1.0% and shifts atoms by up to 0.01 Å, which is averaged out in the structure that is given."]}, "run_times": {"this_property": ["r²SCAN single point (6 atoms, 500 k-points, spin-polarised): 25 s on 4 vCPUs (Intel Xeon).", "NumPy and SciPy, dipolar sum over the spin density: 5 s on 4 vCPUs (Intel Xeon).", "r²SCAN single point with force-theorem magnetic anisotropy, continued from the converged state, 2 runs (6 atoms, 500 k-points, spin-polarised): 4.5 min (4,000-point k-mesh for the non-self-consistent bands) and 11 min (13,500-point k-mesh for the non-self-consistent bands) on 4 vCPUs (Intel Xeon).", "Together these used 62 vCPU-minutes."]}}